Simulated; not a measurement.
{"formula": "Tm(OH)2Br", "space_group": "P2_1/m", "property": "band gap", "method": {"name": "HSE06, without phonons or spin–orbit coupling", "program": "our DFT code", "known_error": "In our tests on crystals other than halides to which it gave 4 to 6 eV, HSE06 missed 14 measured band gaps by 0.4 eV on average, nearly always too narrow, and 28 edges of absorption by as much, either way."}, "notes": ["Real 4f levels can lie within the gap, and absorb light below it.", "The remaining notes are on the crystal's structure and ground state.", "Tm is calculated as trivalent, with its 4f electrons held in the core, so their moment and levels are left out. Its PAW file is pslibrary's, regenerated with an added f projector that was set by agreement with VASP.", "Tm's empty 4f level may really lie below the conduction band, and narrow the gap."], "values": {"band_gap_eV": 5.28, "gap_type": "direct", "valence_top_at": "Γ", "conduction_bottom_at": "Γ", "least_direct_gap_eV": 5.28}, "structure": {"cell": {"a": 6.149, "b": 3.582, "c": 6.835, "beta": 105.68}, "sites": [["Tm", "2e", 0.2187, 0.25, 0.3997], ["O", "2e", 0.0444, 0.25, 0.6531], ["O", "2e", 0.6063, 0.25, 0.4163], ["H", "2e", 0.1343, 0.25, 0.7936], ["H", "2e", 0.6226, 0.25, 0.2792], ["Br", "2e", 0.7235, 0.25, 0.9245]], "relaxed_in": "r²SCAN+rVV10", "starting_structure": "a calculated one, made by putting other elements into a structure from the Materials Project or the Crystallography Open Database and relaxing it with the learned potential PET-OMat"}, "ground_state": {"method": "r²SCAN+rVV10", "program": "our DFT code", "energy_above_hull_meV_per_atom": 0, "band_gap_eV": 4.45, "magnetic_order_without_4f_moments": "none"}, "run_times": {"this_property": ["Our DFT code, HSE06 single point with band energies (12 atoms, 48 k-points, bands at 2 k-points): 36 s on 16 vCPUs (Intel Xeon)."]}}